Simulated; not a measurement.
{"material": "P4/nmm HfSiS(001) on Pm-3n Nb₃Au(100)", "family": "joints between two conductors", "design": {"substrate": "Nb3Au", "film": "HfSiS", "fit": 1}, "method": "One abrupt interface between two stoichiometric slabs in vacuum, at 0 K, with the film strained to the substrate. Indices are on the axes of each space group's standard setting. Each crystal was relaxed beforehand in r²SCAN+rVV10 in VASP. The learned potential PET-MAD ranked its faces and endings, and with D3 chose the arrangement, and but for magnetic metals and some other magnets set the film's thinning and inner displacements and each slab's far face, which DFT holds as they are. r²SCAN+rVV10 in our DFT code (PAW, 480 eV, dipole correction) relaxed up to 6 Å on each side of the interface, and the same atoms of each slab alone, for up to three pairs of endings. The values are those of the pair with the highest work of separation less the cost of its two cuts, which is the potential's less what the bare slabs gain in DFT.", "check_against_measurements": {"summary": "The works were compared with published values for 30 pairs. The 6 pairs of solid elements, whose values rest on estimated surface energies, were 0.27 J/m² off (root mean square), but the 24 of a metal on a carbide, nitride or boride, mostly measured as liquid drops and then raised by 28% (the median by which the solid metals' calculated surface energies exceed their liquids' measured surface tensions), were 1.3 J/m² too high on average, and their differences hardly beat predicting none (1.15 against 1.26 J/m²). The work functions of 41 faces, nearly all of elements, were 0.31 eV off, and 0.11 eV too low on average. Works between other compounds, and the distance, are unchecked. About a fifth of the library was added after this comparison: most of its magnets, ordered alloys and semimetals, every crystal of over 24 atoms, and those with Pr, Nd or a noble gas.", "properties": {"work of separation": {"bar": "missed, with an error in a change of 1.18 J/m², against a bar of 0.45 and 1.44 for predicting no change", "least_change_taken_as_resolved": "1.45 J/m²"}, "contact potential": {"bar": "missed, with an error in a change of 0.41 eV, against a bar of 0.30 and 0.82 for predicting no change", "least_change_taken_as_resolved": "0.45 eV"}}}, "warnings": ["Nothing tests how far the two crystals would react in time, or whether this interface could be grown. Other faces, endings or oxygen contents can give very different values."], "caution": "Some of these results are doubtful; see the notes after them.", "substrate": {"formula": "Nb3Au", "space_group": "Pm-3n", "lattice_lengths_A": [5.203, 5.203, 5.203], "face": "(100)", "cells_in_the_ending": 1, "outer_planes_before_relaxing": "Nb₂Au, Nb at 1.3 Å, Nb₂Au at 2.6 Å", "on_the_relaxed_bare_face": "each element's outermost atom lies at a depth of 0.0 Å for Au and 0.1 Å for Nb", "bare_work_function_eV": 4.54}, "film": {"formula": "HfSiS", "space_group": "P4/nmm", "lattice_lengths_A": [3.515, 3.515, 7.999], "face": "(001)", "cells_in_the_ending": 1, "outer_planes_before_relaxing": "S, Hf at 0.9 Å", "on_the_relaxed_bare_face": "each element's outermost atom lies at a depth of 0.0 Å for S, 0.9 Å for Hf and 3.0 Å for Si", "note": "The lattice lengths are the unstrained crystal's, and the bare levels the strained film's.", "bare_work_function_eV": 4.82}, "fit": "2 cells of HfSiS(001) on 1 of Nb₃Au(100), with [1-10] along [010], in 27.1 Å² and 44 atoms; the film is strained by +4.7% and +4.7% in the plane and −2.6% along its normal", "values": {"work_of_separation_J_per_m2": 2.38, "shortest_distance_across_A": 2.58, "contact_potential_eV": 0.28}, "standard_errors": {}, "definitions": {"work_of_separation_J_per_m2": "The energy to part the interface into two relaxed slabs, with the film still strained.", "shortest_distance_across_A": "The shortest distance between an atom of the substrate and one of the film.", "contact_potential_eV": "The film's work function less the substrate's, on the bare faces that join."}, "search": ["the learned potential PET-MAD, with D3's dispersion, relaxed 32 placings of 2 pairs of endings, and has a work of separation of 2.64 J/m² for this one", "Nb₃Au ends, before relaxing and in one cell of its face, in Nb₂Au, Nb at 1.3 Å, Nb₂Au at 2.6 Å", "HfSiS ends, before relaxing and in one cell of its face, in S, Hf at 0.9 Å"], "other_endings": ["in the same DFT with Nb₃Au ending in Nb, Nb₂Au at 1.3 Å, Nb at 2.6 Å, which ranks 0.29 J/m² behind: contact potential +0.94 eV and work of separation 2.10 J/m², with a bare work function of 3.89 eV for Nb₃Au and S–Nb nearest across (its joined cell's furthest atom, of Nb, moved 0.22 Å)"], "bonding": "shortest distance across 2.58 Å (S–Nb, the film's atom first); contacts within 1.17 times their covalent radii and 0.7 Å of both atoms' shortest: S–Nb 14.8 per nm² at 2.58–2.63 Å, S–Au 3.7 per nm² at 2.63 Å, Hf–Au 3.7 per nm² at 3.16 Å, Hf–Nb 7.4 per nm² at 3.28 Å", "structure": {"cell_A": [[5.203, 0.0, 0.0], [0.0, 5.203, 0.0], [0.0, 0.0, 40.32]], "symbols": "Nb Nb Nb Au Nb Nb Nb Au Nb Nb Nb Au Nb Nb Nb Au Nb Nb Nb Au S Hf Si Si Hf S S Hf Si Si Hf S S Hf Si Si Hf S S Hf Si Si Hf S", "substrate_atoms": 20, "positions_from_the_learned_potential_A": [[5.19, 2.58, 6.66], [2.6, 1.33, 7.88], [2.61, 3.86, 7.87], [0.01, 5.18, 7.69], [0.0, 2.59, 9.08], [1.3, 5.2, 10.36], [3.9, 5.2, 10.36], [2.6, 2.59, 10.43], [0.0, 2.6, 11.7], [2.6, 1.3, 13.0], [2.6, 3.9, 13.0], [0.0, 0.0, 13.0], [0.01, 2.6, 14.36], [1.32, 0.0, 15.54], [3.9, 0.01, 15.54], [2.62, 2.6, 15.59], [0.05, 2.6, 17.01], [2.58, 1.31, 18.11], [2.58, 3.89, 18.11], [5.13, 0.0, 17.97], [4.08, 5.2, 33.66], [1.48, 5.2, 32.75], [0.17, 1.3, 30.66], [0.17, 3.9, 30.66], [4.08, 5.2, 28.56], [1.48, 5.2, 27.72], [4.08, 5.2, 25.84], [1.48, 5.2, 25.0], [0.17, 1.3, 22.9], [0.17, 3.9, 22.9], [4.07, 5.2, 20.84], [1.53, 5.2, 20.05], [1.47, 2.6, 33.66], [4.08, 2.6, 32.75], [2.78, 3.9, 30.66], [2.78, 1.3, 30.66], [1.48, 2.6, 28.56], [4.08, 2.6, 27.72], [1.48, 2.6, 25.84], [4.08, 2.6, 25.0], [2.78, 3.89, 22.91], [2.78, 1.31, 22.91], [1.49, 2.6, 20.82], [4.04, 2.6, 19.86]], "relaxed_positions_A": [[5.19, 2.58, 6.66], [2.6, 1.33, 7.88], [2.61, 3.86, 7.87], [0.01, 5.18, 7.69], [0.0, 2.59, 9.08], [1.3, 5.2, 10.36], [3.9, 5.2, 10.36], [2.6, 2.59, 10.43], [0.0, 2.6, 11.7], [2.6, 1.3, 13.0], [2.6, 3.9, 13.0], [0.0, 0.0, 13.0], [0.05, 2.6, 14.31], [1.33, 0.0, 15.57], [3.89, 0.0, 15.54], [2.67, 2.6, 15.59], [0.1, 2.6, 16.92], [2.6, 1.31, 18.14], [2.6, 3.89, 18.14], [5.13, 0.0, 17.96], [4.05, 5.2, 33.79], [1.44, 5.2, 32.88], [0.14, 1.3, 30.79], [0.14, 3.9, 30.79], [4.05, 5.2, 28.69], [1.45, 5.2, 27.85], [4.05, 5.2, 25.97], [1.44, 5.2, 25.13], [0.14, 1.3, 23.01], [0.14, 3.9, 23.01], [4.05, 5.2, 20.93], [1.49, 5.2, 20.07], [1.44, 2.6, 33.79], [4.05, 2.6, 32.88], [2.75, 3.9, 30.79], [2.75, 1.3, 30.79], [1.45, 2.6, 28.69], [4.05, 2.6, 27.85], [1.45, 2.6, 25.97], [4.05, 2.6, 25.13], [2.75, 3.9, 23.01], [2.75, 1.31, 23.01], [1.44, 2.6, 20.93], [3.97, 2.6, 19.97]], "largest_force_eV_per_A": 0.05}, "notes_on_the_results": {"warnings": ["HfSiS has few states at its Fermi level, which its faces, strain or doping can therefore move, and it's calculated without spin–orbit coupling."]}, "run_times": ["structure search with the learned potential PET-MAD and D3 (44 atoms): 61 s on 16 vCPUs (Intel Xeon).", "r²SCAN+rVV10 relaxation of a slab in our DFT code, 5 runs (20 to 44 atoms): 56 to 299 s each on 16 vCPUs (Intel Xeon).", "r²SCAN+rVV10 single point of a slab in our DFT code, 5 runs (20 to 44 atoms): 67 to 331 s each on 16 vCPUs (Intel Xeon)."]}